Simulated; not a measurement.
{"formula": "La3CuO6", "space_group": "P2/m", "property": "effective masses", "method": {"name": "r²SCAN without spin–orbit coupling or phonons, as the bare bands' conductivity masses, averaged over each edge's carriers at 300 K", "program": "The DFT code and BoltzTraP2 26.3.1", "known_error": "We have no test on the edges of a gap that may lie between d levels, whose masses depend strongly on the functional."}, "notes": ["A carrier's mass is the harmonic mean over directions.", "The distance to the next band is the least at one k-point, among the states within 0.1 eV of the edge.", "Values are capped at 50 mₑ. A heavier mass is only rough, and the interpolation's noise can make it far too light.", "Coordinates of k are in the reciprocal axes of the conventional cell.", "The remaining notes are on the crystal's structure and ground state.", "In our tests on oxides and fluorides of Cu or Ag that is beyond divalent, the gap in r²SCAN was typically 45 to 65% narrower than HSE06's, which may itself be too wide."], "caution": "Some of these results are doubtful; see the notes after them.", "structure": {"cell": {"a": 3.983, "b": 5.605, "c": 6.849, "beta": 103.64}, "sites": [["La", "1a", 0, 0, 0], ["La", "2n", 0.3857, 0.5, 0.7191], ["Cu", "1c", 0, 0, 0.5], ["O", "2j", 0.5, 0.2546, 0], ["O", "4o", 0.1296, 0.237, 0.3439]], "relaxed_in": "r²SCAN", "starting_structure": "a calculated one, made by putting other elements into a structure from the Materials Project or the Crystallography Open Database and relaxing it with the learned potential PET-OMat"}, "values": {"electron_mass_mₑ": 2.2, "electron_masses_by_direction_mₑ": {"along b": 1.0, "along a": 2.5, "normal to the ab plane": "over 50"}, "electron_density_of_states_mass_mₑ": 4.3, "effective_density_of_conduction_states_at_300_K_per_cm3": 2.3e+20, "conduction_bottom_at": "zone-boundary point k = (0, 0.5, 0)", "distance_to_the_next_conduction_band_eV": 3.35, "hole_mass_mₑ": 2.5, "hole_masses_by_direction_mₑ": {"along b": 1.6, "at 29° from a": 2.5, "at 29° from the normal to the ab plane": 5.8}, "hole_density_of_states_mass_mₑ": 2.9, "effective_density_of_valence_states_at_300_K_per_cm3": 1.2e+20, "valence_top_at": "zone-boundary point k = (0.5, 0, 0)", "distance_to_the_next_valence_band_eV": 0.24}, "ground_state": {"method": "r²SCAN", "program": "dft", "energy_above_hull_meV_per_atom": 2, "magnetic_order": "none"}, "notes_on_the_results": {"notes": ["Electrons, whose edge lies at the zone-boundary point k = (0, 0.5, 0): 1.02 mₑ along b, 2.52 along a and 180 normal to the ab plane, with a harmonic mean of 2.17. Their density-of-states mass, with all bands and valleys, is 4.34 mₑ. At the edge's own wavevector, the next band lies 3.59 eV higher. Among the states within 0.1 eV of the edge, that vertical distance falls to about 3.35 eV.", "HSE06 puts the conduction bottom near k = (0.05, 0.5, −0.26), so the electrons' masses may differ from these.", "The gap of these bands, 1.13 eV, is well under HSE06's with spin–orbit coupling, 2.34, but HSE06 can overstate the gaps of such compounds, so either may be the nearer.", "The remaining notes are on the crystal's structure and ground state.", "The crystal's relaxation began in space group P-1 with 10 atoms in the primitive cell, and ended within 0.03 Å of the higher symmetry of space group P2/m."]}, "run_times": {"this_property": ["r²SCAN single point with band energies (10 atoms, 60 k-points, bands at 113 k-points): 14 s on 4 vCPUs (AMD EPYC).", "r²SCAN single point with band energies, 4 runs (10 atoms, 60 k-points): from 5 s (bands at 257 k-points) to 11 s (bands at 295 k-points) on 16 vCPUs (AMD EPYC), summing to 27 s.", "BoltzTraP2, band interpolation and Boltzmann transport (10 atoms, 4 bands, 625 irreducible k-points): 8 s on 4 vCPUs (Intel Xeon).", "Together these used 8.7 vCPU-minutes."]}}